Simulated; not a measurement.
{"formula": "SrZnAs2", "space_group": "Pnma", "property": "optical response and colour of a metal", "method": {"name": "r²SCAN", "program": "dft", "known_error": "In our tests on 21 metals, its reflectance near 633 nm missed the measured one by 4 percentage points in the median, but by 19 to 28 in copper, TiN and AuAl₂, and in an earlier test by 38 in VN."}, "notes": ["The spectrum is that of independent particles, without local fields or spin–orbit coupling. The free electrons' damping isn't calculated, but taken as 0.1 eV. The transitions between bands are smeared by 0.1 eV, and their lifetimes, which would smooth peaks and dips, are left out.", "A reflectance is a flat surface's at normal incidence, and the colour is that of its mirror reflection in daylight. They and ε are means over polarisations. The film is free-standing and has that mean ε, and the sunlight is AM1.5G. The sphere is far smaller than the wavelength, and a value for a range is a mean over photon energy."], "caution": "Some of these results are doubtful; see the notes after them.", "values": {"unscreened_plasma_energy_of_free_electrons_eV": null, "polarisation_of_plasmon_and_onset": "none, as they are those of the mean ε", "lowest_plasmon_eV": null, "interband_onset_eV": null, "reflectance_percent": {"450 nm": 42, "550 nm": 37, "633 nm": 35, "650 nm": 34}, "permittivity_at_633_nm": {"ε1": 12, "ε2": 5.0}, "interband_ε2": {"0.5 eV": 8.2, "0.75 eV": 7.5, "1 eV": 7.2, "1.25 eV": 7.0, "1.5 eV": 6.2, "2 eV": 5.1, "3 eV": 11, "5 eV": 14}, "colour_CIELAB": {"L*": 67, "a*": 0, "b*": -5, "C*": 5}, "sunlight_absorbed_by_an_opaque_piece_percent": 64, "daylight_through_a_10_nm_film_percent": 43, "width_of_hyperbolic_range_eV": 0.0, "absorption_of_a_small_sphere_in_water_um2_per_um3": {"400 to 700 nm": 6.3, "700 to 1350 nm": 2.7}, "mean_interband_ε2_from_800_to_2500_nm": 7.3}, "structure": {"cell": {"a": 22.167, "b": 4.033, "c": 4.14}, "sites": [["Sr", "4c", 0.111, 0.25, 0.2072], ["Zn", "4c", 0.25, 0.25, 0.7063], ["As", "4c", 0.0024, 0.25, 0.6928], ["As", "4c", 0.3197, 0.25, 0.2065]], "relaxed_in": "r²SCAN", "starting_structure": "a guess, made by putting other elements into another crystal's structure, and relaxing or resizing it with learned potentials"}, "ground_state": {"method": "r²SCAN", "program": "dft", "energy_above_hull_meV_per_atom": 23, "magnetic_order": "none"}, "notes_on_the_results": {"notes": ["In this method it is a semimetal, whose few free carriers depend on how the Fermi level is smeared. Their plasma energy comes out about 1.0 eV (0.3 along a, 1.5 along b and 0.8 along c), which is too rough to count as a value, and the plasmon gets none either.", "Up to 8 eV, the mean ε₂ of the transitions between bands has local peaks of 8.8 at 0.6 eV and 16 at 3.5 eV. It is already over 1 at 0.3 eV, the lowest energy that is looked at, so no onset is given.", "At 633 nm, depending on the polarisation, it reflects 32% along a, 36% along b and 37% along c, a contrast of 5 points.", "The absorption of a small sphere of it in water has no strong, clear peak between 0.5 and 5 eV, but rises to 37 μm² per μm³ by 5 eV. The sphere's plasmon needs ε₁ near −3.5 and a small ε₂.", "From 3.91 eV to 4.42 eV, ε₁ is negative for one polarisation and positive for another, and that is the widest of several such stretches. But to count as hyperbolic it has to be larger in size than ε₂ in both, and no such range is 0.05 eV wide. Within that stretch it comes nearest at 4.12 eV, where ε is 9.1 + 16i along a, −0.14 + 14i along b and −0.47 + 13i along c.", "The remaining notes are on the crystal's structure and ground state.", "The ground state's bands, in r²SCAN, touch or overlap only slightly, and that functional can close a real gap."]}, "run_times": {"this_property": ["r²SCAN single point with independent-particle optics (16 atoms, 98 k-points, 228 bands, k·p interpolation between the k-points): 4.5 min on 4 vCPUs (AMD EPYC)."]}}